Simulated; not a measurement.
{"formula": "KLiBaCl4", "space_group": "P2_1/m", "property": "relaxed structure and formation energy", "method": {"name": "r²SCAN+rVV10", "program": "dft"}, "notes": ["A learned potential took the relaxation's first steps, and DFT finished it. No distortion of lower symmetry was looked for, except any that an order of spins or orbitals brings, so the crystal may be unstable against one.", "The hull is built from a list of measured and predicted phases of these elements, in the same method. Most of those were relaxed by a learned potential and then loosely by DFT, which in a few left the potential's cell as it was.", "A label such as Cl1 counts that element's sites, in the structure's order.", "The formation energy is relative to bcc K, bcc Li, bcc Ba and Cl₂ molecules.", "Our list of phases has no other structure of this formula, so none was compared.", "The gap of a halide in r²SCAN+rVV10 is typically 25 to 35% too narrow, by our tests."], "values": {"formation_energy_eV_per_atom": -2.52, "energy_above_hull_meV_per_atom": 40, "cohesive_energy_eV_per_atom": 3.95, "band_gap_eV": 5.66, "gap_is_direct": true, "least_direct_gap_eV": 5.66, "density_g_per_cm3": 2.92, "volume_Å3_per_atom": 26.41, "magnetic_order": "none", "dimensions_of_bonding": 3, "is_polar": false, "nearest_neighbours_Å": {"Li–Cl": 2.29, "Ba–Cl": 3.06, "K–Cl": 3.13}, "neighbours": {"K": "9 Cl at 3.13 to 3.65 Å and 2 Li at 3.48 and 3.54 Å", "Li": "4 Cl (3 at 2.29 and 1 at 2.31 Å) [LiCl₄ tetrahedron, angles 98 to 124°]", "Ba": "8 Cl (6 at 3.06 to 3.14 and 2 at 3.53 Å)", "Cl1": "1 Li at 2.31 Å, 3 Ba (1 at 3.08 and 2 at 3.53 Å) and 1 K at 3.13 Å", "Cl2": "1 Li at 2.29 Å, 1 Ba at 3.06 Å and 4 K (1 at 3.24, 1 at 3.51 and 2 at 3.65 Å)", "Cl3": "1 Li at 2.29 Å, 2 Ba at 3.13 and 3.14 Å and 2 K at 3.16 and 3.26 Å"}, "shortest_distances_of_other_pairs_Å": {"Li–Ba": 3.83}, "lowest_mixture_of_other_formulas": [{"formula": "BaCl2", "space_group": "Pnma", "share_of_atoms": 0.429, "formation_energy_eV_per_atom": -3.03, "structure_is_from": "the Materials Project"}, {"formula": "KCl", "space_group": "Fm-3m", "share_of_atoms": 0.286, "formation_energy_eV_per_atom": -2.288, "structure_is_from": "the Materials Project"}, {"formula": "LiCl", "space_group": "Fm-3m", "share_of_atoms": 0.286, "formation_energy_eV_per_atom": -2.126, "structure_is_from": "the Materials Project"}], "energy_above_that_mixture_meV_per_atom": 40}, "structure": {"cell": {"a": 6.48, "b": 6.827, "c": 8.946, "beta": 110.88}, "sites": [["K", "2e", 0.1822, 0.25, 0.0374], ["Li", "2e", 0.7665, 0.25, 0.1983], ["Ba", "2e", 0.283, 0.25, 0.5793], ["Cl", "2e", 0.5696, 0.25, 0.3683], ["Cl", "2e", 0.6057, 0.25, 0.9257], ["Cl", "4f", -0.0135, 0.4967, 0.7191]], "relaxed_in": "r²SCAN+rVV10", "before_relaxation": {"source": "a calculated one from the Alexandria database", "space_group": "P2_1/m", "cell": {"a": 6.937, "b": 7.028, "c": 8.857, "beta": 110}, "sites": [["K", "2e", 0.1954, 0.25, 0.0434], ["Li", "2e", 0.7516, 0.25, 0.1934], ["Ba", "2e", 0.2704, 0.25, 0.5722], ["Cl", "2e", 0.5634, 0.25, 0.3726], ["Cl", "2e", 0.5816, 0.25, 0.9171], ["Cl", "4f", 0.0072, 0.5022, 0.7244]]}}, "notes_on_the_results": {"notes": ["Through its 4 Cl, Li shares edges with 3 Ba, and corners with 2 Ba. Through its 8 Cl, Ba shares edges with 3 Li and 4 Ba, and corners with 2 Li and 2 Ba. That count leaves out K.", "No moments survive from a start with parallel spins.", "The band gap is direct, at Γ."], "on_the_method": {"known_error": "On compounds with a large volume per atom in our tests, it missed measured formation enthalpies by 0.06 eV per atom and volumes by 1.7% on average. Its competing phases and elements may have used any of our builds. Put on one zero, their energies agreed within 0.13 meV per atom in nine of ten, but about one magnetic run in fifty ended in another state."}}, "run_times": {"relaxation_and_ground_state": ["The learned potential PET-MAD, first guess at the structure, which DFT may not use (14 atoms): 11 s on 4 vCPUs (Intel Xeon).", "r²SCAN+rVV10 single point (14 atoms, 24 k-points, spin-polarised): 22 s on 4 vCPUs (Intel Xeon).", "r²SCAN+rVV10 single point (14 atoms, 120 k-points): 4 s on 16 vCPUs (AMD EPYC).", "r²SCAN+rVV10 relaxation (14 atoms, 24 k-points, 6 steps): 14 s on 16 vCPUs (Intel Xeon).", "r²SCAN+rVV10 single point with band energies, 2 runs (14 atoms, 24 k-points): 6 s (bands at 22 k-points) and 12 s (bands at 84 k-points) on 16 vCPUs (Intel Xeon).", "Together these used 12 vCPU-minutes."]}}